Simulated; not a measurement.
{"formula": "CuGa2Se4", "space_group": "P-42m", "property": "electric field gradients and quadrupole couplings", "method": {"name": "r²SCAN", "program": "dft", "known_error": "In our tests on 74 crystals, 83 quadrupole couplings of various elements lay typically 10% from the measured ones, and within 25% four times in five, though small ones can be far off."}, "notes": ["The gradients are for atoms at rest. Vzz is the tensor's principal value of largest size. A coupling is the size of eQVzz/h, for the isotope's tabulated quadrupole moment Q (Stone, IAEA, INDC(NDS)-0833, 2021)."], "caution": "Some of these results are doubtful; see the notes after them.", "values": {"sites": {"Cu": {"Vzz_1e21_V_per_m2": 0.58, "asymmetry": 0.0, "Vzz_axis": "along c", "isotope": "63Cu", "quadrupole_coupling_size_MHz": 3.09, "highest_NQR_line_MHz": 1.55}, "Ga": {"Vzz_1e21_V_per_m2": -0.75, "asymmetry": 0.24, "isotope": "69Ga", "quadrupole_coupling_size_MHz": 3.09, "highest_NQR_line_MHz": 1.56}, "Se": {"Vzz_1e21_V_per_m2": -12.9, "asymmetry": 0.81}}}, "structure": {"cell": {"a": 5.313, "c": 5.805}, "sites": [["Cu", "1a", 0, 0, 0], ["Ga", "2f", 0.5, 0, 0.5], ["Se", "4n", 0.2614, 0.2614, 0.2388]], "relaxed_in": "r²SCAN", "starting_structure": "a calculated one, made by putting other elements into a structure from the Materials Project or the Crystallography Open Database and relaxing it with the learned potential PET-OMat"}, "ground_state": {"method": "r²SCAN", "program": "dft", "energy_above_hull_meV_per_atom": 38, "magnetic_order": "none"}, "notes_on_the_results": {"notes": ["At Cu, a coarser mesh of k-points changes the gradient by 7%.", "By Löwdin's projections, Cu's d orbitals hold 9.69 electrons, and dxy + dx²−y² − (dxz + dyz)/2 − dz² is +0.08, with z along the axis of Vzz. These counts move charge from anions to cations, so they compare only between sites with like neighbours, and to about 0.03 electron. A positive imbalance makes Vzz more positive, but uneven p orbitals, which aren't counted, often outweigh it.", "At Ga and Se, a coarser mesh of k-points may change the gradient by up to a quarter, or by 0.04 × 10²¹ V/m² where it is small.", "Where the asymmetry is near 1, Vzz's sign and axis say little."]}, "run_times": {"this_property": ["r²SCAN single point with electric field gradients (7 atoms, 2,366 k-points): 21 s on 16 vCPUs (AMD EPYC).", "r²SCAN single point with electric field gradients (7 atoms, 1,134 k-points): 32 s on 4 vCPUs (AMD EPYC).", "r²SCAN single point (7 atoms, 588 k-points): 39 s on 4 vCPUs (Intel Xeon).", "Together these used 10 vCPU-minutes."]}}